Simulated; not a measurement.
{"material": "amorphous Hf₀.₉Sc₀.₁O₁.₉₅ on InSb", "family": "amorphous insulators on silicon, germanium and other cubic channels", "design": {"channel": "InSb", "host": "Hf", "guest": "Sc", "share": 0.1, "nitrogen": 0}, "what": "one periodic stack of amorphous Hf₀.₉Sc₀.₁O₁.₉₅ and InSb(001), with two interfaces", "formula": "Hf54In48Sc6O129Sb40", "method": "A stack is periodic, with two abrupt interfaces on InSb(001), and has no native oxide, interlayer, hydrogen or fixed charge. Both of the channel's faces end in In. The insulator has just enough extra anions to take the electrons of the faces' cut bonds. The insulator was melted and quenched between the faces by the learned potential PET-MAD, with every mass set to 25 u, under restraints that keep the channel whole, its back bonds free of anions, the anions apart and the film unpolarised. Then r²SCAN relaxed it for up to about eight steps at one k-point, with the channel's inner planes held, and lined up the two sides by the potentials at their atoms. The insulator's edges are medians over 6 cells of the glass alone, which PET-MAD quenched and r²SCAN relaxed. They are from PBE0 with 1/ε∞ of exact exchange, in one snapshot of PET-MAD's zero-point and 300 K vibrations. The channel's edges are HSE06's at r²SCAN's lattice, with the valence edge raised as spin–orbit coupling raises r²SCAN's. The code is our DFT code, but for the channel's lattice and spin–orbit shift and the glass's ε∞, which are VASP's.", "check_against_measurements": {"summary": "This method failed its check, against internal photoemission from one group on 12 channels and photoemission from seven groups on silicon. Between channels, a change in the insulator's conduction edge over the channel's valence edge was 0.68 eV off (root mean square), where 0.5 was allowed and predicting no change gives 0.70. A change of insulator was 0.69 eV off for electrons, against 0.64, and 0.87 for holes, against 0.92. Without silica, both were about twice as far off as predicting no change. Against internal photoemission, the conduction edges of insulators other than silica lay 0.5 eV too low on silicon, on average, and 0.5 eV too high on germanium. Barriers for holes were 0.7 eV too high on average, and Al₂O₃'s and HfO₂'s on silicon 0.9 to 2.3 eV too high. Nine of the alloy channels weren't compared, SiGe among them. The channel's gap, which the barrier for electrons subtracts, is unchecked, as are the density, the permittivity and the bonds.", "properties": {}}, "caveats": ["The potential feels no long-range field, and it sets where the ions near the interface end up, and so the interface's dipole. Melting eight pairs again in r²SCAN moved their mean barriers by up to 0.7 eV, and the standard errors leave that out.", "A stack has a gap if r²SCAN gives it over 0.3 eV at its one k-point. The others are averaged in, and the mean is unsound if they are the majority.", "By our own rule, a cell is partly crystallised if its cations' strongest Bragg peak is over half a perfect crystal's. Glassy ones have 0.15 to 0.4 of it, and some lie between.", "The hybrid's gaps of these glasses can miss those of real films by about 2 eV either way. Silica's is 9.9 eV against a measured 8.9 (Afanas'ev and Stesmans, 2000)."], "caution": "Some of these results are doubtful; see the notes after them.", "this_stack": {"electron_barrier_ev": 3.173, "hole_barrier_ev": 2.872, "r2scan_gap_at_one_k_point_ev": 1.018}, "mean_of_all_stacks": {"electron_barrier_ev": 3.158, "hole_barrier_ev": 2.886, "percent_with_a_gap": 100.0}, "partly_crystallised": false, "strongest_bragg_peak_of_the_cations": 0.194, "mean_atom_of_the_channel_faces": {"bonds_to_insulator_anions": 2.375, "bonds_to_insulator_cations": 0.062, "bonds_along_the_face": 0.0, "share_with_under_four_bonds": 0.0}, "largest_force_left_ev_angstrom": 0.064, "quench_ps": 13.8, "structure_from_learned_potential": {"lattice_angstrom": [[13.113, 0.0, 0.0], [0.0, 13.113, 0.0], [0.0, 0.0, 32.576]], "sites_fractional": [["In", 0.032, 0.0487, 0.4973], ["In", 0.2202, 0.2822, 0.5198], ["In", 0.0305, 0.5279, 0.4984], ["In", 0.2084, 0.7335, 0.5229], ["In", 0.5189, 0.0245, 0.4925], ["In", 0.7384, 0.2307, 0.5066], ["In", 0.5027, 0.532, 0.4992], ["In", 0.7291, 0.7339, 0.4994], ["Sb", 0.1319, 0.3799, 0.4515], ["Sb", 0.3723, 0.1504, 0.4543], ["Sb", 0.1321, 0.8752, 0.4602], ["Sb", 0.3567, 0.6422, 0.4559], ["Sb", 0.6243, 0.3766, 0.4588], ["Sb", 0.8742, 0.1334, 0.451], ["Sb", 0.6281, 0.8752, 0.4481], ["Sb", 0.8805, 0.6307, 0.453], ["In", 0.0033, 0.2538, 0.4011], ["In", 0.2618, 0.0069, 0.4061], ["In", 0.0066, 0.7583, 0.4042], ["In", 0.2608, 0.5071, 0.4019], ["In", 0.5041, 0.2541, 0.4031], ["In", 0.7542, 0.0007, 0.4007], ["In", 0.495, 0.7464, 0.4024], ["In", 0.7517, 0.4988, 0.4052], ["Sb", 0.125, 0.125, 0.3522], ["Sb", 0.375, 0.375, 0.3522], ["Sb", 0.125, 0.625, 0.3522], ["Sb", 0.375, 0.875, 0.3522], ["Sb", 0.625, 0.125, 0.3522], ["Sb", 0.875, 0.375, 0.3522], ["Sb", 0.625, 0.625, 0.3522], ["Sb", 0.875, 0.875, 0.3522], ["In", 0.0, 0.0, 0.3019], ["In", 0.25, 0.25, 0.3019], ["In", 0.0, 0.5, 0.3019], ["In", 0.25, 0.75, 0.3019], ["In", 0.5, 0.0, 0.3019], ["In", 0.75, 0.25, 0.3019], ["In", 0.5, 0.5, 0.3019], ["In", 0.75, 0.75, 0.3019], ["Sb", 0.125, 0.375, 0.2516], ["Sb", 0.375, 0.125, 0.2516], ["Sb", 0.125, 0.875, 0.2516], ["Sb", 0.375, 0.625, 0.2516], ["Sb", 0.625, 0.375, 0.2516], ["Sb", 0.875, 0.125, 0.2516], ["Sb", 0.625, 0.875, 0.2516], ["Sb", 0.875, 0.625, 0.2516], ["In", 0.0, 0.25, 0.2013], ["In", 0.25, 0.0, 0.2013], ["In", 0.0, 0.75, 0.2013], ["In", 0.25, 0.5, 0.2013], ["In", 0.5, 0.25, 0.2013], ["In", 0.75, 0.0, 0.2013], ["In", 0.5, 0.75, 0.2013], ["In", 0.75, 0.5, 0.2013], ["Sb", 0.125, 0.125, 0.1509], ["Sb", 0.375, 0.375, 0.1509], ["Sb", 0.125, 0.625, 0.1509], ["Sb", 0.375, 0.875, 0.1509], ["Sb", 0.625, 0.125, 0.1509], ["Sb", 0.875, 0.375, 0.1509], ["Sb", 0.625, 0.625, 0.1509], ["Sb", 0.875, 0.875, 0.1509], ["In", 0.0032, 0.9982, 0.1026], ["In", 0.256, 0.2447, 0.0999], ["In", 0.004, 0.494, 0.1009], ["In", 0.2539, 0.7463, 0.1015], ["In", 0.4942, 0.0079, 0.1003], ["In", 0.7427, 0.253, 0.0997], ["In", 0.5028, 0.5005, 0.0972], ["In", 0.7552, 0.7397, 0.1019], ["Sb", 0.12, 0.3582, 0.0503], ["Sb", 0.4003, 0.1517, 0.0477], ["Sb", 0.1509, 0.8953, 0.0572], ["Sb", 0.3698, 0.6265, 0.0447], ["Sb", 0.616, 0.365, 0.0431], ["Sb", 0.8707, 0.1174, 0.0539], ["Sb", 0.6237, 0.8686, 0.0563], ["Sb", 0.8758, 0.6112, 0.0496], ["In", 0.0154, 0.2038, 0.0], ["In", 0.2859, 0.0223, 0.9989], ["In", 0.9991, 0.7719, 0.0247], ["In", 0.2415, 0.4832, 0.9998], ["In", 0.4855, 0.293, 0.9691], ["In", 0.7794, 0.9588, 0.0088], ["In", 0.4742, 0.7917, 0.002], ["In", 0.7976, 0.4334, 0.0047], ["O", 0.2557, 0.9754, 0.8756], ["O", 0.2207, 0.9407, 0.9489], ["O", 0.1109, 0.8604, 0.7338], ["O", 0.5406, 0.9629, 0.8045], ["Hf", 0.1447, 0.8997, 0.8425], ["O", 0.9941, 0.4552, 0.5528], ["O", 0.1186, 0.4048, 0.8358], ["O", 0.6453, 0.048, 0.8891], ["Hf", 0.1143, 0.5034, 0.5937], ["O", 0.7823, 0.0267, 0.5898], ["Hf", 0.1397, 0.6939, 0.9237], ["O", 0.4559, 0.9741, 0.8944], ["O", 0.153, 0.9947, 0.793], ["O", 0.5182, 0.9806, 0.6138], ["Sc", 0.4655, 0.7733, 0.6909], ["O", 0.6017, 0.1978, 0.8395], ["Hf", 0.1764, 0.2513, 0.7297], ["Hf", 0.2811, 0.0665, 0.5541], ["Hf", 0.6567, 0.5581, 0.7588], ["Hf", 0.6623, 0.4579, 0.9046], ["Hf", 0.8873, 0.2131, 0.6885], ["Hf", 0.5533, 0.3217, 0.8051], ["Hf", 0.4527, 0.8763, 0.5735], ["O", 0.842, 0.2649, 0.6335], ["Hf", 0.4006, 0.4267, 0.8653], ["O", 0.696, 0.0934, 0.7695], ["O", 0.0354, 0.8187, 0.8109], ["Hf", 0.649, 0.2012, 0.678], ["Hf", 0.7873, 0.2235, 0.7827], ["Sc", 0.8506, 0.6109, 0.9136], ["O", 0.9764, 0.2066, 0.8979], ["Hf", 0.8764, 0.3114, 0.9208], ["Hf", 0.2969, 0.5079, 0.6695], ["O", 0.6612, 0.7638, 0.8764], ["O", 0.2517, 0.9801, 0.6761], ["O", 0.0728, 0.8011, 0.8862], ["O", 0.868, 0.7317, 0.8681], ["Sc", 0.4103, 0.0322, 0.6515], ["Hf", 0.3918, 0.6465, 0.5959], ["O", 0.8242, 0.5228, 0.6029], ["O", 0.8936, 0.5002, 0.6942], ["O", 0.2761, 0.7428, 0.9049], ["O", 0.9559, 0.7728, 0.5439], ["O", 0.5254, 0.6053, 0.7245], ["Hf", 0.0159, 0.8859, 0.5768], ["Hf", 0.5523, 0.0052, 0.9362], ["O", 0.9745, 0.1178, 0.6474], ["Hf", 0.2378, 0.9577, 0.7388], ["O", 0.1691, 0.559, 0.9504], ["O", 0.1453, 0.6466, 0.783], ["Hf", 0.0297, 0.4315, 0.6888], ["O", 0.6314, 0.6144, 0.5146], ["O", 0.5293, 0.2738, 0.7494], ["Hf", 0.0487, 0.2643, 0.8435], ["Hf", 0.7692, 0.8451, 0.9145], ["Hf", 0.4282, 0.2722, 0.7015], ["O", 0.7971, 0.1229, 0.8358], ["Hf", 0.8404, 0.4327, 0.8316], ["O", 0.7613, 0.2676, 0.7193], ["O", 0.5769, 0.9282, 0.5435], ["O", 0.3168, 0.2073, 0.7332], ["O", 0.4731, 0.7743, 0.9382], ["O", 0.2652, 0.1525, 0.9521], ["O", 0.5244, 0.7414, 0.5898], ["O", 0.4311, 0.7907, 0.8569], ["O", 0.0046, 0.694, 0.7206], ["Hf", 0.0334, 0.0858, 0.7749], ["O", 0.7667, 0.5374, 0.8681], ["Hf", 0.4179, 0.8431, 0.7959], ["O", 0.9599, 0.55, 0.8178], ["Hf", 0.6565, 0.2068, 0.8972], ["O", 0.3831, 0.1809, 0.649], ["O", 0.6082, 0.7602, 0.6795], ["Hf", 0.5272, 0.6934, 0.8928], ["O", 0.6768, 0.4791, 0.7058], ["Hf", 0.7954, 0.0022, 0.7336], ["Hf", 0.8966, 0.0789, 0.8802], ["O", 0.0638, 0.0711, 0.9629], ["O", 0.3327, 0.3661, 0.654], ["O", 0.1975, 0.3999, 0.7395], ["O", 0.4786, 0.5507, 0.5637], ["O", 0.7612, 0.3357, 0.8796], ["O", 0.9113, 0.3009, 0.8109], ["O", 0.9242, 0.8978, 0.9956], ["Hf", 0.0238, 0.9227, 0.9463], ["Hf", 0.8846, 0.683, 0.5871], ["Hf", 0.1854, 0.7168, 0.7293], ["O", 0.8474, 0.6845, 0.6485], ["Sc", 0.6211, 0.6312, 0.5768], ["O", 0.9801, 0.0353, 0.5608], ["O", 0.8997, 0.3141, 0.9816], ["Hf", 0.123, 0.0778, 0.6561], ["O", 0.0136, 0.2895, 0.7086], ["Hf", 0.5273, 0.9931, 0.7392], ["O", 0.5594, 0.3297, 0.6686], ["Hf", 0.6357, 0.0469, 0.5813], ["O", 0.2893, 0.5983, 0.7218], ["Hf", 0.1532, 0.4914, 0.787], ["O", 0.0095, 0.4037, 0.6277], ["Sc", 0.0065, 0.7189, 0.6585], ["O", 0.8844, 0.9525, 0.9209], ["O", 0.1727, 0.2315, 0.6661], ["O", 0.0928, 0.9406, 0.6314], ["O", 0.325, 0.9612, 0.6012], ["O", 0.6585, 0.9457, 0.7144], ["O", 0.4059, 0.3377, 0.8187], ["O", 0.6268, 0.3314, 0.9385], ["O", 0.5538, 0.1523, 0.9464], ["O", 0.2637, 0.5624, 0.6085], ["O", 0.6334, 0.5527, 0.6328], ["Hf", 0.4104, 0.5459, 0.762], ["O", 0.932, 0.9699, 0.7683], ["O", 0.6286, 0.1255, 0.528], ["Hf", 0.0044, 0.6871, 0.8421], ["O", 0.4293, 0.5802, 0.6524], ["O", 0.3641, 0.7782, 0.6389], ["Hf", 0.5438, 0.4859, 0.6762], ["O", 0.9964, 0.1136, 0.8325], ["O", 0.3454, 0.7556, 0.5552], ["O", 0.3848, 0.972, 0.5282], ["O", 0.528, 0.1211, 0.6991], ["O", 0.5407, 0.4844, 0.7877], ["O", 0.8985, 0.1439, 0.7478], ["O", 0.7669, 0.648, 0.7215], ["O", 0.1576, 0.6156, 0.8632], ["Hf", 0.9665, 0.8273, 0.7537], ["O", 0.1183, 0.3584, 0.9385], ["O", 0.8101, 0.7273, 0.9468], ["O", 0.6799, 0.9215, 0.9555], ["O", 0.4495, 0.9308, 0.6929], ["O", 0.1784, 0.211, 0.8798], ["Hf", 0.6721, 0.0187, 0.8269], ["O", 0.1667, 0.1184, 0.5183], ["O", 0.7946, 0.5112, 0.7806], ["O", 0.3708, 0.9792, 0.7681], ["O", 0.8837, 0.7203, 0.7881], ["O", 0.5587, 0.4132, 0.8641], ["O", 0.4109, 0.3136, 0.9094], ["O", 0.1081, 0.2245, 0.7856], ["O", 0.303, 0.5204, 0.81], ["O", 0.0541, 0.9961, 0.8886], ["O", 0.024, 0.624, 0.611], ["O", 0.8378, 0.8536, 0.7173], ["Hf", 0.7724, 0.5614, 0.6628], ["O", 0.0306, 0.4943, 0.7474], ["O", 0.3997, 0.6844, 0.7911], ["O", 0.159, 0.8282, 0.5747], ["O", 0.2591, 0.4316, 0.8919], ["O", 0.3315, 0.3584, 0.9802], ["O", 0.334, 0.2062, 0.5604], ["O", 0.6644, 0.6993, 0.7862], ["O", 0.0039, 0.6042, 0.9049], ["O", 0.4216, 0.938, 0.9733], ["O", 0.2591, 0.8136, 0.8213], ["Sc", 0.892, 0.3883, 0.5905], ["Hf", 0.7591, 0.7777, 0.8239], ["O", 0.8518, 0.246, 0.5543], ["O", 0.5226, 0.8244, 0.7498], ["O", 0.7986, 0.1683, 0.9192], ["O", 0.8054, 0.4699, 0.9421], ["O", 0.7157, 0.3482, 0.8016], ["O", 0.6376, 0.162, 0.6211], ["Hf", 0.6861, 0.7912, 0.7282], ["O", 0.9409, 0.8172, 0.6195], ["O", 0.1435, 0.5911, 0.5374], ["O", 0.1444, 0.5076, 0.6635], ["Hf", 0.3047, 0.6685, 0.8427], ["O", 0.9612, 0.3998, 0.881], ["Hf", 0.3499, 0.8815, 0.9139], ["O", 0.1244, 0.0871, 0.7215], ["Hf", 0.2289, 0.8545, 0.6309], ["Hf", 0.9078, 0.586, 0.7524], ["Hf", 0.2602, 0.2995, 0.9279], ["O", 0.4158, 0.4372, 0.7145], ["Hf", 0.8822, 0.1325, 0.5948], ["O", 0.1968, 0.1165, 0.6046], ["Hf", 0.1064, 0.4714, 0.8969], ["O", 0.0735, 0.7799, 0.9668], ["O", 0.1952, 0.3594, 0.5781], ["Hf", 0.1773, 0.0777, 0.9109], ["O", 0.5946, 0.582, 0.9244], ["O", 0.3027, 0.8123, 0.737], ["Hf", 0.2697, 0.2579, 0.6179], ["O", 0.7807, 0.0937, 0.6836], ["O", 0.4192, 0.5886, 0.8727], ["O", 0.1615, 0.7438, 0.667], ["O", 0.7488, 0.7186, 0.564], ["O", 0.7749, 0.918, 0.8566], ["O", 0.7342, 0.8939, 0.7841]]}, "structure_after_r2scan": {"lattice_angstrom": [[13.113, 0.0, 0.0], [0.0, 13.113, 0.0], [0.0, 0.0, 32.576]], "sites_fractional": [["In", 0.0192, 0.0477, 0.4963], ["In", 0.2073, 0.2813, 0.5189], ["In", 0.02, 0.5299, 0.4973], ["In", 0.1937, 0.7401, 0.5224], ["In", 0.5073, 0.0319, 0.4948], ["In", 0.7269, 0.2339, 0.5065], ["In", 0.4928, 0.5349, 0.4976], ["In", 0.7182, 0.7373, 0.4986], ["Sb", 0.1245, 0.3829, 0.4509], ["Sb", 0.3662, 0.1567, 0.4537], ["Sb", 0.1241, 0.8786, 0.4591], ["Sb", 0.3483, 0.6463, 0.4544], ["Sb", 0.6175, 0.3803, 0.4583], ["Sb", 0.8637, 0.1353, 0.4504], ["Sb", 0.6174, 0.8808, 0.4493], ["Sb", 0.8718, 0.6348, 0.4528], ["In", 1.0, 0.2518, 0.4015], ["In", 0.2597, 0.0063, 0.4068], ["In", 0.0035, 0.7566, 0.4038], ["In", 0.2588, 0.5052, 0.4017], ["In", 0.5038, 0.2541, 0.4025], ["In", 0.75, 0.9967, 0.401], ["In", 0.4935, 0.7453, 0.4026], ["In", 0.7496, 0.4983, 0.4051], ["Sb", 0.125, 0.125, 0.3522], ["Sb", 0.375, 0.375, 0.3522], ["Sb", 0.125, 0.625, 0.3522], ["Sb", 0.375, 0.875, 0.3522], ["Sb", 0.625, 0.125, 0.3522], ["Sb", 0.875, 0.375, 0.3522], ["Sb", 0.625, 0.625, 0.3522], ["Sb", 0.875, 0.875, 0.3522], ["In", 0.0, 0.0, 0.3019], ["In", 0.25, 0.25, 0.3019], ["In", 0.0, 0.5, 0.3019], ["In", 0.25, 0.75, 0.3019], ["In", 0.5, 0.0, 0.3019], ["In", 0.75, 0.25, 0.3019], ["In", 0.5, 0.5, 0.3019], ["In", 0.75, 0.75, 0.3019], ["Sb", 0.125, 0.375, 0.2516], ["Sb", 0.375, 0.125, 0.2516], ["Sb", 0.125, 0.875, 0.2516], ["Sb", 0.375, 0.625, 0.2516], ["Sb", 0.625, 0.375, 0.2516], ["Sb", 0.875, 0.125, 0.2516], ["Sb", 0.625, 0.875, 0.2516], ["Sb", 0.875, 0.625, 0.2516], ["In", 0.0, 0.25, 0.2013], ["In", 0.25, 0.0, 0.2013], ["In", 0.0, 0.75, 0.2013], ["In", 0.25, 0.5, 0.2013], ["In", 0.5, 0.25, 0.2013], ["In", 0.75, 0.0, 0.2013], ["In", 0.5, 0.75, 0.2013], ["In", 0.75, 0.5, 0.2013], ["Sb", 0.125, 0.125, 0.1509], ["Sb", 0.375, 0.375, 0.1509], ["Sb", 0.125, 0.625, 0.1509], ["Sb", 0.375, 0.875, 0.1509], ["Sb", 0.625, 0.125, 0.1509], ["Sb", 0.875, 0.375, 0.1509], ["Sb", 0.625, 0.625, 0.1509], ["Sb", 0.875, 0.875, 0.1509], ["In", 0.9972, 0.0044, 0.1023], ["In", 0.253, 0.2483, 0.0992], ["In", 0.0022, 0.4949, 0.1007], ["In", 0.251, 0.7492, 0.1012], ["In", 0.4938, 0.0093, 0.0997], ["In", 0.7407, 0.255, 0.099], ["In", 0.5016, 0.501, 0.0965], ["In", 0.7536, 0.7398, 0.1014], ["Sb", 0.1143, 0.3582, 0.0483], ["Sb", 0.3974, 0.1547, 0.0461], ["Sb", 0.1482, 0.9022, 0.0569], ["Sb", 0.3636, 0.6278, 0.0435], ["Sb", 0.6067, 0.3606, 0.0424], ["Sb", 0.8646, 0.1187, 0.0507], ["Sb", 0.6175, 0.8652, 0.0546], ["Sb", 0.8755, 0.613, 0.0485], ["In", 0.0051, 0.211, 0.996], ["In", 0.2764, 0.027, 0.9975], ["In", 0.9942, 0.7797, 0.0254], ["In", 0.2312, 0.4895, 0.9981], ["In", 0.4623, 0.2929, 0.965], ["In", 0.7678, 0.9589, 0.0066], ["In", 0.4648, 0.7928, 0.0005], ["In", 0.7854, 0.4397, 0.0051], ["O", 0.2382, 0.9734, 0.874], ["O", 0.2097, 0.9441, 0.9479], ["O", 0.0903, 0.8613, 0.7338], ["O", 0.5198, 0.9635, 0.8036], ["Hf", 0.1242, 0.8994, 0.8426], ["O", 0.9831, 0.4582, 0.5516], ["O", 0.0944, 0.4061, 0.8351], ["O", 0.6246, 0.0501, 0.8871], ["Hf", 0.0996, 0.5084, 0.5931], ["O", 0.766, 0.0411, 0.5899], ["Hf", 0.1191, 0.695, 0.9231], ["O", 0.4385, 0.9716, 0.8931], ["O", 0.13, 0.9949, 0.7938], ["O", 0.5017, 0.987, 0.6147], ["Sc", 0.4438, 0.7698, 0.6912], ["O", 0.5767, 0.201, 0.8371], ["Hf", 0.1529, 0.2519, 0.7294], ["Hf", 0.2628, 0.0659, 0.5551], ["Hf", 0.6379, 0.5595, 0.7571], ["Hf", 0.6376, 0.4596, 0.9026], ["Hf", 0.8669, 0.2162, 0.6876], ["Hf", 0.5336, 0.3229, 0.8015], ["Hf", 0.4398, 0.8824, 0.5741], ["O", 0.8364, 0.2702, 0.6314], ["Hf", 0.377, 0.4273, 0.8611], ["O", 0.6788, 0.0966, 0.769], ["O", 0.0182, 0.8134, 0.8108], ["Hf", 0.6223, 0.207, 0.6851], ["Hf", 0.7711, 0.2267, 0.7829], ["Sc", 0.8263, 0.6114, 0.9147], ["O", 0.9526, 0.2097, 0.8972], ["Hf", 0.8528, 0.314, 0.9207], ["Hf", 0.2793, 0.5136, 0.6676], ["O", 0.6368, 0.7672, 0.8753], ["O", 0.2322, 0.9827, 0.6767], ["O", 0.0466, 0.8062, 0.8881], ["O", 0.8421, 0.7339, 0.8687], ["Sc", 0.3949, 0.0368, 0.6528], ["Hf", 0.3765, 0.6505, 0.5937], ["O", 0.8104, 0.5254, 0.6017], ["O", 0.8797, 0.5046, 0.6925], ["O", 0.2517, 0.7458, 0.9013], ["O", 0.9423, 0.7768, 0.543], ["O", 0.5065, 0.6077, 0.7227], ["Hf", 0.0017, 0.8886, 0.5768], ["Hf", 0.5335, 0.0075, 0.9348], ["O", 0.9545, 0.1156, 0.6484], ["Hf", 0.2152, 0.9585, 0.7393], ["O", 0.1516, 0.5597, 0.9488], ["O", 0.1363, 0.6431, 0.781], ["Hf", 0.0171, 0.4359, 0.6895], ["O", 0.6206, 0.6175, 0.5125], ["O", 0.5208, 0.2753, 0.7438], ["Hf", 0.0274, 0.2652, 0.8436], ["Hf", 0.7484, 0.8456, 0.913], ["Hf", 0.4025, 0.2791, 0.699], ["O", 0.7712, 0.1305, 0.8373], ["Hf", 0.8191, 0.436, 0.8313], ["O", 0.7439, 0.2741, 0.7194], ["O", 0.5631, 0.9392, 0.5451], ["O", 0.2953, 0.2155, 0.7328], ["O", 0.4466, 0.7684, 0.9373], ["O", 0.2499, 0.1553, 0.9506], ["O", 0.5096, 0.7455, 0.588], ["O", 0.4093, 0.7911, 0.8558], ["O", 0.9856, 0.6955, 0.721], ["Hf", 0.0118, 0.0869, 0.7753], ["O", 0.7441, 0.5401, 0.8675], ["Hf", 0.3974, 0.8439, 0.7959], ["O", 0.9366, 0.5541, 0.8181], ["Hf", 0.6355, 0.2081, 0.8943], ["O", 0.3622, 0.1861, 0.6479], ["O", 0.587, 0.7633, 0.6786], ["Hf", 0.5032, 0.6922, 0.8913], ["O", 0.6595, 0.4811, 0.704], ["Hf", 0.7751, 0.0042, 0.7329], ["Hf", 0.8731, 0.0818, 0.8803], ["O", 0.0479, 0.0713, 0.9596], ["O", 0.3042, 0.3685, 0.6537], ["O", 0.1694, 0.4036, 0.7356], ["O", 0.4652, 0.5554, 0.5614], ["O", 0.7388, 0.3387, 0.8785], ["O", 0.8915, 0.3054, 0.8103], ["O", 0.9115, 0.8965, 0.9937], ["Hf", 0.0067, 0.9217, 0.9435], ["Hf", 0.8696, 0.6875, 0.5863], ["Hf", 0.1675, 0.7186, 0.728], ["O", 0.8299, 0.6867, 0.6475], ["Sc", 0.606, 0.6346, 0.5755], ["O", 0.9661, 0.0368, 0.5593], ["O", 0.885, 0.3196, 0.9806], ["Hf", 0.103, 0.0783, 0.6567], ["O", 0.9933, 0.2927, 0.7074], ["Hf", 0.5038, 0.9904, 0.7382], ["O", 0.5353, 0.3339, 0.6667], ["Hf", 0.6185, 0.0609, 0.5849], ["O", 0.2784, 0.6066, 0.7187], ["Hf", 0.1315, 0.4902, 0.7862], ["O", 0.9995, 0.41, 0.6275], ["Sc", 0.988, 0.7179, 0.6583], ["O", 0.8653, 0.9532, 0.9199], ["O", 0.1515, 0.2305, 0.666], ["O", 0.0752, 0.9416, 0.6313], ["O", 0.3097, 0.9637, 0.6021], ["O", 0.638, 0.9479, 0.7139], ["O", 0.3867, 0.3391, 0.8137], ["O", 0.6013, 0.3328, 0.9355], ["O", 0.5304, 0.1549, 0.9427], ["O", 0.2482, 0.5654, 0.6065], ["O", 0.6181, 0.5545, 0.631], ["Hf", 0.3911, 0.549, 0.7603], ["O", 0.911, 0.9709, 0.7684], ["O", 0.6129, 0.1376, 0.5307], ["Hf", 0.9774, 0.6886, 0.8436], ["O", 0.4138, 0.5811, 0.6495], ["O", 0.3462, 0.7774, 0.6372], ["Hf", 0.5272, 0.4889, 0.6742], ["O", 0.9686, 0.1168, 0.8317], ["O", 0.3324, 0.7595, 0.5528], ["O", 0.3699, 0.9772, 0.5284], ["O", 0.4982, 0.1183, 0.6995], ["O", 0.5218, 0.4847, 0.7845], ["O", 0.8802, 0.1458, 0.7471], ["O", 0.7479, 0.6494, 0.72], ["O", 0.1317, 0.6185, 0.8617], ["Hf", 0.9458, 0.8286, 0.7541], ["O", 0.0964, 0.3575, 0.937], ["O", 0.7843, 0.7288, 0.9468], ["O", 0.6613, 0.9241, 0.9538], ["O", 0.4294, 0.9272, 0.6915], ["O", 0.157, 0.2104, 0.8786], ["Hf", 0.651, 0.0199, 0.8253], ["O", 0.1537, 0.1188, 0.5163], ["O", 0.774, 0.5117, 0.7793], ["O", 0.3498, 0.9792, 0.7669], ["O", 0.8608, 0.7231, 0.788], ["O", 0.5358, 0.4189, 0.8607], ["O", 0.3873, 0.3128, 0.9043], ["O", 0.0863, 0.226, 0.7857], ["O", 0.2835, 0.5172, 0.808], ["O", 0.0375, 0.9993, 0.8859], ["O", 0.0079, 0.628, 0.6089], ["O", 0.8183, 0.8554, 0.7167], ["Hf", 0.7572, 0.5625, 0.6613], ["O", 0.0072, 0.4965, 0.7485], ["O", 0.3785, 0.6855, 0.7898], ["O", 0.1459, 0.8345, 0.5742], ["O", 0.2356, 0.4324, 0.8889], ["O", 0.315, 0.3631, 0.9762], ["O", 0.3168, 0.2047, 0.5604], ["O", 0.6447, 0.7, 0.7847], ["O", 0.981, 0.6072, 0.9058], ["O", 0.4106, 0.9383, 0.9724], ["O", 0.2381, 0.8148, 0.8187], ["Sc", 0.8811, 0.392, 0.5899], ["Hf", 0.7352, 0.7796, 0.8231], ["O", 0.8412, 0.2513, 0.5525], ["O", 0.5018, 0.824, 0.7493], ["O", 0.7761, 0.1712, 0.9195], ["O", 0.781, 0.4708, 0.9418], ["O", 0.6953, 0.3496, 0.8006], ["O", 0.6159, 0.1687, 0.627], ["Hf", 0.6659, 0.7936, 0.7269], ["O", 0.9255, 0.8179, 0.6188], ["O", 0.1304, 0.5966, 0.5358], ["O", 0.1263, 0.5221, 0.6641], ["Hf", 0.2791, 0.6691, 0.8402], ["O", 0.9378, 0.4029, 0.8811], ["Hf", 0.3323, 0.8806, 0.913], ["O", 0.1043, 0.0883, 0.7221], ["Hf", 0.2127, 0.8582, 0.6316], ["Hf", 0.8857, 0.5889, 0.7516], ["Hf", 0.2394, 0.301, 0.9252], ["O", 0.3948, 0.4408, 0.7123], ["Hf", 0.8729, 0.1382, 0.5934], ["O", 0.1739, 0.1173, 0.6039], ["Hf", 0.084, 0.4728, 0.8965], ["O", 0.0646, 0.7839, 0.9671], ["O", 0.1788, 0.3603, 0.5763], ["Hf", 0.1619, 0.0768, 0.9099], ["O", 0.5712, 0.583, 0.9234], ["O", 0.2827, 0.8149, 0.7348], ["Hf", 0.2467, 0.2585, 0.6172], ["O", 0.7572, 0.1, 0.6848], ["O", 0.3949, 0.5897, 0.8703], ["O", 0.1421, 0.7472, 0.6663], ["O", 0.7339, 0.7211, 0.5626], ["O", 0.755, 0.9207, 0.8553], ["O", 0.7118, 0.8951, 0.7832]]}, "definitions": "The barrier for holes is the channel's valence edge less the insulator's, and that for electrons is the insulator's conduction edge less the channel's. By our own rule, the glass's valence edge passes over one filled level for every 20 anions, which in oxides usually puts it 0.2 to 0.7 eV under the highest, and with nitrogen can put it further. Its conduction edge passes over up to as many empty levels that are spread over fewer than ten atoms.", "notes_on_the_results": {"caveats": ["The channel has next to no gap in this calculation, and any that the real one has would lower the barrier for electrons."]}, "run_times": ["r²SCAN and HSE06 on the channel's crystal in our DFT code (8 atoms): 59 s on 16 vCPUs (AMD EPYC).", "melt, quench and vibrations of the glass with PET-MAD, 6 runs (106 atoms): 2,211 to 2,326 s each on 4 vCPUs (AMD EPYC).", "r²SCAN relaxation of the glass in our DFT code, 6 runs (106 atoms): 157 to 809 s each on 16 vCPUs (AMD EPYC, Intel Xeon).", "levels of the glass in our DFT code, once with HSE06 and twice with dielectric-dependent PBE0, 6 runs (106 atoms): 526 to 819 s each on 16 vCPUs (AMD EPYC, Intel Xeon).", "melt and quench of the insulator on the channel with PET-MAD, 10 runs (277 atoms): 789 to 1,779 s each on 16 vCPUs (AMD EPYC, Intel Xeon).", "r²SCAN relaxation of the stack in our DFT code, 10 runs (277 atoms): 700 to 1,486 s each on 16 vCPUs (AMD EPYC, Intel Xeon)."]}